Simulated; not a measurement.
{"formula": "Sc6Co2Cu", "space_group": "Immm", "property": "Bader charges", "method": {"name": "r²SCAN, with Bader's analysis of the density", "program": "our DFT code", "known_error": "In our tests on over 100 crystals, our DFT code's and VASP's mean charges of an element differed by 0.01 e in the median, and by about 0.3 e at most, in perchlorates, where our DFT code's match a calculation with all the electrons."}, "notes": ["Sites are numbered by element in the order of the structure's list, and are given only where an element's atoms differ by 0.05 e or more.", "A Bader charge is not an oxidation state: in a salt it's usually smaller, and in an alloy it also counts how the atoms share the space.", "Our own script averages the atoms' charges, and gives any maximum of the density on a bond between two like atoms of a non-metal or metalloid to those atoms.", "Electrons between the atoms, as in an electride, count as an atom's unless the density has a maximum there.", "The remaining notes are on the crystal's structure and ground state.", "r²SCAN puts the magnetic metals Cr, Fe and Co too low in energy beside many of their compounds, so one that has been made can seem unstable, most of all where that element is among its competing phases.", "r²SCAN can give a metal moments that are too large, or that the real one lacks, and can choose the wrong order."], "caution": "The crystal's structure or ground state is in some doubt; see the notes after the results.", "values": {"mean_charges_e": {"Sc": 1.16, "Co": -2.32, "Cu": -2.33}, "charges_of_unlike_sites_e": {"Sc1": 1.21, "Sc2": 1.03, "Sc3": 1.24, "Co1": -2.36, "Co2": -2.28, "Cu1": -2.1, "Cu2": -2.55}, "mean_basin_volumes_Å3": {"Sc": 14.6, "Co": 26.2, "Cu": 31.6}}, "structure": {"cell": {"a": 8.717, "b": 8.668, "c": 9.067}, "sites": [["Sc", "8l", 0, 0.19, 0.1716], ["Sc", "8m", 0.3074, 0, 0.2453], ["Sc", "8n", 0.321, 0.2756, 0], ["Co", "4e", 0.1674, 0, 0], ["Co", "4i", 0, 0, 0.379], ["Cu", "2b", 0, 0.5, 0.5], ["Cu", "2d", 0.5, 0, 0.5]], "relaxed_in": "r²SCAN", "starting_structure": "a calculated one from the Alexandria database"}, "ground_state": {"method": "r²SCAN", "program": "our DFT code", "energy_above_hull_meV_per_atom": 53, "magnetic_order": "antiferromagnetic", "kind_of_order_is_decided_in_this_method": false}, "notes_on_the_results": {"notes": ["The remaining notes are on the crystal's structure and ground state.", "The magnetic order is undecided, since the lowest states are too close to rank with confidence."]}, "run_times": {"this_property": ["Our DFT code, r²SCAN single point with Bader charges, with its SCF unconverged (36 atoms, 128 k-points, spin-polarised): 16 min on 16 vCPUs (AMD EPYC).", "Our DFT code, r²SCAN single point with Bader charges (36 atoms, 128 k-points, spin-polarised): 34 min on 32 vCPUs (Intel Xeon).", "Together these used 23 vCPU-hours."]}}